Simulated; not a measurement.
{"formula": "FeHP2O7", "space_group": "P2_1/c", "property": "altermagnetism and spin splitting", "method": {"name": "r²SCAN+U (U = 2.5 eV on Fe)", "program": "dft", "known_error": "Its classing of a given order agreed with a second analysis for all 137 antiferromagnets in our tests, so it is as sure as the calculated order and structure."}, "notes": ["The remaining notes are on the crystal's structure and ground state.", "In our tests on oxides, the gap in r²SCAN with a U missed measured ones by 0.5 eV on average, and was about as often too wide as too narrow.", "r²SCAN+U can choose the wrong magnetic order, or give one to a crystal that really has none."], "structure": {"cell": {"a": 4.884, "b": 12.829, "c": 8.774, "beta": 114.86}, "sites": [["Fe", "4e", 0.09, 0.1248, 0.4934], ["H", "4e", 0.4391, 0.1744, 0.0996], ["P", "4e", 0.2202, 0.6718, 0.7495], ["P", "4e", 0.4045, 0.0415, 0.2482], ["O", "4e", 0.0279, 0.1469, 0.6974], ["O", "4e", 0.1395, 0.7471, 0.1131], ["O", "4e", 0.1807, 0.0927, 0.2998], ["O", "4e", 0.2861, 0.5226, 0.1029], ["O", "4e", 0.2849, 0.5687, 0.6663], ["O", "4e", 0.4355, 0.0968, 0.1007], ["O", "4e", 0.4813, 0.1992, 0.6023]], "relaxed_in": "r²SCAN+U (U = 2.5 eV on Fe)", "starting_structure": "a calculated one from the Materials Project"}, "values": {"is_altermagnet": false, "largest_spin_moment_within_a_sphere_μB": 4.02, "best_other_order_less_best_altermagnet_meV_per_magnetic_atom": -2.3}, "ground_state": {"method": "r²SCAN+U", "program": "dft", "energy_above_hull_meV_per_atom": 0, "magnetic_order": "antiferromagnetic"}, "notes_on_the_results": {"notes": ["In the calculated order, spins are opposed in all of the Fe–Fe pairs at 3.34 Å. The real crystal's pattern can be another.", "It isn't an altermagnet, since an inversion takes one spin's atoms to the other's, which makes the two spins' bands the same at every k-point. Of the orders that were searched, the best altermagnet lies 2.3 meV per Fe higher. That compares the best order of each sort on the structure and k-points of the search's rougher runs, and so leaves out what each gains by relaxing."]}}